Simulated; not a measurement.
{"formula": "K2LiPaS4", "space_group": "P2/m", "property": "electric field gradients and quadrupole couplings", "method": {"name": "r²SCAN+rVV10", "program": "dft", "known_error": "In our tests on 74 crystals, 83 quadrupole couplings of various elements lay typically 10% from the measured ones, and within 25% four times in five, though small ones can be far off."}, "notes": ["The gradients are for atoms at rest. Vzz is the tensor's principal value of largest size. A coupling is the size of eQVzz/h, for the isotope's tabulated quadrupole moment Q (Stone, IAEA, INDC(NDS)-0833, 2021). A site's number counts its element's sites in the structure's order. The gradients are calculated with harder PAW data than usual, which can change the gradients at elements other than Pa by about a tenth.", "Spin–orbit coupling is left out, which can move the gradients at and beside Pa. In our tests it moved some heavy elements' by next to nothing, and Bi's in Bi₂Se₃ by over half.", "The remaining notes are on the crystal's structure and ground state.", "Few compounds of Pa have been made, so a missing competing phase is likelier than usual.", "The gap in r²SCAN+rVV10 is typically 20 to 30% too narrow, by our tests.", "With spin–orbit coupling a gap in r²SCAN+rVV10 is usually too narrow, so it needn't be nearer the real one than the gap without."], "caution": "Some of these results are doubtful; see the notes after them.", "values": {"sites": {"K1": {"Vzz_1e21_V_per_m2": -1.99, "asymmetry": 0.04, "isotope": "39K", "quadrupole_coupling_size_MHz": 2.91, "highest_NQR_line_MHz": 1.45}, "K2": {"Vzz_1e21_V_per_m2": -2.42, "asymmetry": 0.56, "isotope": "39K", "quadrupole_coupling_size_MHz": 3.53, "highest_NQR_line_MHz": 1.86}, "Li": {"Vzz_1e21_V_per_m2": 0.027, "asymmetry": 0.9, "isotope": "7Li", "quadrupole_coupling_size_MHz": 0.026, "highest_NQR_line_MHz": 0.015}, "Pa": {"Vzz_1e21_V_per_m2": 27.1, "asymmetry": 0.81, "Vzz_axis": "at 88° to its shortest bond (to S)"}, "S1": {"Vzz_1e21_V_per_m2": -1.44, "asymmetry": 0.81, "isotope": "33S", "quadrupole_coupling_size_MHz": 2.41, "highest_NQR_line_MHz": 1.33}, "S2": {"Vzz_1e21_V_per_m2": -2.23, "asymmetry": 0.01, "isotope": "33S", "quadrupole_coupling_size_MHz": 3.74, "highest_NQR_line_MHz": 1.87}}}, "structure": {"cell": {"a": 6.676, "b": 4.108, "c": 7.555, "beta": 107.44}, "sites": [["K", "1a", 0, 0, 0], ["K", "1e", 0.5, 0.5, 0], ["Li", "1f", 0, 0.5, 0.5], ["Pa", "1g", 0.5, 0, 0.5], ["S", "2m", 0.2544, 0, 0.7013], ["S", "2n", 0.2708, 0.5, 0.3021]], "relaxed_in": "r²SCAN+rVV10", "starting_structure": "a calculated one from the Alexandria database"}, "ground_state": {"method": "r²SCAN+rVV10", "program": "dft", "energy_above_hull_meV_per_atom": 29, "magnetic_order": "none"}, "notes_on_the_results": {"notes": ["Where the asymmetry is near 1, Vzz's sign and axis say little."]}, "run_times": {"this_property": ["r²SCAN+rVV10 single point with electric field gradients (8 atoms, 200 k-points, 800 eV cutoff): 1.7 min on 4 vCPUs (Intel Xeon)."]}}